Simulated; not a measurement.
{"formula": "C14H11ErN2O11", "space_group": "P-1", "property": "electric field gradients and quadrupole couplings", "method": {"name": "r²SCAN+rVV10", "program": "our DFT code", "known_error": "In our tests on 74 crystals, 83 quadrupole couplings of various elements lay typically 10% from the measured ones, and within 25% four times in five, though small ones can be far off."}, "notes": ["The gradients are for atoms at rest. Vzz is the tensor's principal value of largest size. A coupling is the size of eQVzz/h, for the isotope's tabulated quadrupole moment Q (Stone, IAEA, INDC(NDS)-0833, 2021). A site's number counts its element's sites in the structure's order.", "Our tests had no ²H, and no ¹⁴N in a molecule. Where water or a CH₃, NH₃ or NH₄ group turns, a measured coupling is an average, and can be far smaller.", "Any hyperfine field from the 4f moments of Er is left out.", "The remaining notes are on the crystal's structure and ground state.", "Er is calculated as trivalent, with its 4f electrons held in the core, so their moment and levels are left out. Its PAW file is pslibrary's, regenerated with an added f projector that was set by agreement with VASP.", "The gap in r²SCAN+rVV10 is usually too narrow, but the 4f levels that are left out, above all Pr's and Tb's, can really lie inside a wide gap, and make the real one narrower still."], "caution": "Some of these results are doubtful; see the notes after them.", "values": {"sites": {"N1": {"Vzz_1e21_V_per_m2": -8.35, "asymmetry": 0.17, "Vzz_axis": "at 59° to its shortest bond (to C)", "isotope": "14N", "quadrupole_coupling_size_MHz": 4.13, "highest_NQR_line_MHz": 3.27}, "N2": {"Vzz_1e21_V_per_m2": -8.66, "asymmetry": 0.22, "Vzz_axis": "at 59° to its shortest bond (to C)", "isotope": "14N", "quadrupole_coupling_size_MHz": 4.28, "highest_NQR_line_MHz": 3.45}, "H1": {"Vzz_1e21_V_per_m2": 2.93, "asymmetry": 0.03, "isotope": "2H", "quadrupole_coupling_size_MHz": 0.203, "highest_NQR_line_MHz": 0.154}, "H2": {"Vzz_1e21_V_per_m2": 2.82, "asymmetry": 0.04, "isotope": "2H", "quadrupole_coupling_size_MHz": 0.195, "highest_NQR_line_MHz": 0.148}, "H3": {"Vzz_1e21_V_per_m2": 2.72, "asymmetry": 0.03, "isotope": "2H", "quadrupole_coupling_size_MHz": 0.188, "highest_NQR_line_MHz": 0.143}, "H4": {"Vzz_1e21_V_per_m2": 2.81, "asymmetry": 0.02, "isotope": "2H", "quadrupole_coupling_size_MHz": 0.194, "highest_NQR_line_MHz": 0.147}, "H5": {"Vzz_1e21_V_per_m2": 3.87, "asymmetry": 0.1, "isotope": "2H", "quadrupole_coupling_size_MHz": 0.268, "highest_NQR_line_MHz": 0.207}, "H6": {"Vzz_1e21_V_per_m2": 3.82, "asymmetry": 0.13, "isotope": "2H", "quadrupole_coupling_size_MHz": 0.264, "highest_NQR_line_MHz": 0.206}, "H7": {"Vzz_1e21_V_per_m2": 3.36, "asymmetry": 0.13, "isotope": "2H", "quadrupole_coupling_size_MHz": 0.232, "highest_NQR_line_MHz": 0.182}, "H8": {"Vzz_1e21_V_per_m2": 1.62, "asymmetry": 0.21, "isotope": "2H", "quadrupole_coupling_size_MHz": 0.112, "highest_NQR_line_MHz": 0.09}, "H9": {"Vzz_1e21_V_per_m2": 3.42, "asymmetry": 0.14, "isotope": "2H", "quadrupole_coupling_size_MHz": 0.236, "highest_NQR_line_MHz": 0.186}, "H10": {"Vzz_1e21_V_per_m2": 2.79, "asymmetry": 0.12, "isotope": "2H", "quadrupole_coupling_size_MHz": 0.193, "highest_NQR_line_MHz": 0.15}, "H11": {"Vzz_1e21_V_per_m2": 3.05, "asymmetry": 0.1, "isotope": "2H", "quadrupole_coupling_size_MHz": 0.211, "highest_NQR_line_MHz": 0.164}, "Er": {"Vzz_1e21_V_per_m2": null}, "C1": {"Vzz_1e21_V_per_m2": 2.4, "asymmetry": 0.64}, "C2": {"Vzz_1e21_V_per_m2": 3.42, "asymmetry": 0.07}, "C3": {"Vzz_1e21_V_per_m2": 3.83, "asymmetry": 0.13}, "C4": {"Vzz_1e21_V_per_m2": 2.34, "asymmetry": 0.59}, "C5": {"Vzz_1e21_V_per_m2": 2.37, "asymmetry": 0.44}, "C6": {"Vzz_1e21_V_per_m2": 2.72, "asymmetry": 0.73}, "C7": {"Vzz_1e21_V_per_m2": 3.64, "asymmetry": 0.15}, "C8": {"Vzz_1e21_V_per_m2": 2.7, "asymmetry": 0.32}, "C9": {"Vzz_1e21_V_per_m2": 4.07, "asymmetry": 0.11}, "C10": {"Vzz_1e21_V_per_m2": 2.61, "asymmetry": 0.75}, "C11": {"Vzz_1e21_V_per_m2": 3.52, "asymmetry": 0.71}, "C12": {"Vzz_1e21_V_per_m2": 3.61, "asymmetry": 0.29}, "C13": {"Vzz_1e21_V_per_m2": 3.44, "asymmetry": 0.25}, "C14": {"Vzz_1e21_V_per_m2": 3.46, "asymmetry": 0.49}, "O1": {"Vzz_1e21_V_per_m2": -14.7, "asymmetry": 0.16, "isotope": "17O", "quadrupole_coupling_size_MHz": 9.12, "highest_NQR_line_MHz": 2.72}, "O2": {"Vzz_1e21_V_per_m2": -13.1, "asymmetry": 0.61, "isotope": "17O", "quadrupole_coupling_size_MHz": 8.13, "highest_NQR_line_MHz": 2.29}, "O3": {"Vzz_1e21_V_per_m2": -13.5, "asymmetry": 0.35, "isotope": "17O", "quadrupole_coupling_size_MHz": 8.33, "highest_NQR_line_MHz": 2.44}, "O4": {"Vzz_1e21_V_per_m2": -12.7, "asymmetry": 0.8, "isotope": "17O", "quadrupole_coupling_size_MHz": 7.84, "highest_NQR_line_MHz": 2.15}, "O5": {"Vzz_1e21_V_per_m2": 11.9, "asymmetry": 0.21, "isotope": "17O", "quadrupole_coupling_size_MHz": 7.36, "highest_NQR_line_MHz": 2.19}, "O6": {"Vzz_1e21_V_per_m2": -14.9, "asymmetry": 0.68, "isotope": "17O", "quadrupole_coupling_size_MHz": 9.2, "highest_NQR_line_MHz": 2.57}, "O7": {"Vzz_1e21_V_per_m2": -10.8, "asymmetry": 0.95, "isotope": "17O", "quadrupole_coupling_size_MHz": 6.7, "highest_NQR_line_MHz": 1.79}, "O8": {"Vzz_1e21_V_per_m2": -12.8, "asymmetry": 0.57, "isotope": "17O", "quadrupole_coupling_size_MHz": 7.92, "highest_NQR_line_MHz": 2.25}, "O9": {"Vzz_1e21_V_per_m2": -14.2, "asymmetry": 0.15, "isotope": "17O", "quadrupole_coupling_size_MHz": 8.79, "highest_NQR_line_MHz": 2.63}, "O10": {"Vzz_1e21_V_per_m2": 11.3, "asymmetry": 0.84, "isotope": "17O", "quadrupole_coupling_size_MHz": 6.99, "highest_NQR_line_MHz": 1.9}, "O11": {"Vzz_1e21_V_per_m2": -11.0, "asymmetry": 0.86, "isotope": "17O", "quadrupole_coupling_size_MHz": 6.78, "highest_NQR_line_MHz": 1.84}}}, "structure": {"cell": {"a": 9.093, "b": 9.064, "c": 9.108, "alpha": 87.72, "beta": 86.6, "gamma": 86.47}, "sites": [["N", "2i", 0.124, 0.3664, 0.2689], ["N", "2i", 0.1694, 0.6236, 0.1486], ["H", "2i", 0.0226, 0.9409, 0.5874], ["H", "2i", 0.1019, 0.0378, 0.8145], ["H", "2i", 0.1587, 0.99, 0.0784], ["H", "2i", 0.2508, 0.8041, 0.6745], ["H", "2i", 0.3011, 0.1967, 0.9474], ["H", "2i", 0.329, 0.4858, 0.4616], ["H", "2i", 0.399, 0.1277, 0.0634], ["H", "2i", 0.4084, 0.1807, 0.6707], ["H", "2i", 0.3955, 0.635, 0.4001], ["H", "2i", 0.3911, 0.899, 0.4361], ["H", "2i", 0.5061, 0.8031, 0.5334], ["Er", "2i", 0.368, 0.4187, 0.1489], ["C", "2i", 0.0012, 0.4487, 0.2393], ["C", "2i", 0.0181, 0.8326, 0.6404], ["C", "2i", 0.0239, 0.1323, 0.8267], ["C", "2i", 0.0311, 0.6052, 0.2008], ["C", "2i", 0.0684, 0.2712, 0.7792], ["C", "2i", 0.1158, 0.2303, 0.3286], ["C", "2i", 0.1181, 0.8838, 0.114], ["C", "2i", 0.137, 0.6141, 0.7499], ["C", "2i", 0.1445, 0.7557, 0.6859], ["C", "2i", 0.2118, 0.7575, 0.1059], ["C", "2i", 0.2135, 0.2781, 0.6955], ["C", "2i", 0.261, 0.1522, 0.3644], ["C", "2i", 0.2735, 0.5467, 0.8174], ["C", "2i", 0.3666, 0.7635, 0.0393], ["O", "2i", 0.2321, 0.364, 0.5905], ["O", "2i", 0.2552, 0.4539, 0.9225], ["O", "2i", 0.2574, 0.0308, 0.4329], ["O", "2i", 0.3065, 0.1887, 0.0537], ["O", "2i", 0.3137, 0.1786, 0.7406], ["O", "2i", 0.3579, 0.5417, 0.3724], ["O", "2i", 0.3764, 0.2198, 0.3247], ["O", "2i", 0.3943, 0.5949, 0.7697], ["O", "2i", 0.4027, 0.8785, 0.9738], ["O", "2i", 0.4487, 0.6428, 0.0518], ["O", "2i", 0.4616, 0.8103, 0.4365]], "relaxed_in": "r²SCAN+rVV10", "starting_structure": "a measured one from the Crystallography Open Database"}, "ground_state": {"method": "r²SCAN+rVV10", "program": "our DFT code", "energy_above_hull_meV_per_atom": 158, "magnetic_order_without_4f_moments": "none"}, "notes_on_the_results": {"notes": ["In 10²¹ V/m², Vzz comes out as +5.87 (asymmetry 0.48) at Er. That isn't given as a value, since the 4f electrons are frozen as a round shell, which leaves out their own gradient.", "By Löwdin's projections, N1's p orbital along the axis of Vzz holds 1.54 electrons, and the two across it 1.17 each on average; N2's p orbital along the axis of Vzz holds 1.54 electrons, and the two across it 1.16 each on average. These counts move charge from anions to cations, so they compare only between sites with like neighbours, and to about 0.03 electron. In our tests such counts followed large changes of a gradient, but not always those of about 10%.", "Where the asymmetry is near 1, Vzz's sign and axis say little.", "The remaining notes are on the crystal's structure and ground state.", "Its volume ends 6% smaller than in the measured structure from which it began. The calculation leaves out thermal and zero-point expansion."]}, "run_times": {"this_property": ["Our DFT code, r²SCAN+rVV10 single point with electric field gradients (78 atoms, 48 k-points): 47 s on 16 vCPUs (AMD EPYC).", "Our DFT code, r²SCAN+rVV10 single point (78 atoms, 48 k-points): 81 s on 16 vCPUs (AMD EPYC).", "Together these used 34 vCPU-minutes."]}}